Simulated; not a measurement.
{"formula": "Ga3AlO6", "space_group": "P-1", "property": "pair of antisites", "of": {"defect": "Al and Ga on each other's sites", "charge": 0}, "method": {"name": "r²SCAN supercell, relaxed in a fixed cell", "program": "dft", "known_error": "It wasn't checked against measurement; in seven tests a larger cell changed it by up to 0.34 eV, and may change it by more where the two atoms aren't neighbours or leave their sites."}, "notes": ["Two nearby atoms of unlike elements, from among Al and Ga, were exchanged in a supercell of 100 atoms that repeats every 10.4 Å, and all atoms were relaxed in the fixed cell.", "Only the neutral defect was calculated, though in a crystal with a gap a charged one may cost less.", "An element's sites are numbered in the order in which the structure lists them.", "The remaining notes are on the crystal's structure and ground state.", "The gap in r²SCAN is typically 20 to 30% too narrow, by our tests."], "values": {"energy_to_exchange_two_nearby_atoms_eV": 0.01}, "structure": {"cell": {"a": 6.001, "b": 6.244, "c": 6.498, "alpha": 71.31, "beta": 62.51, "gamma": 76.06}, "sites": [["Ga", "2i", 0.0764, 0.3186, 0.1892], ["Ga", "2i", 0.1054, 0.1787, 0.7049], ["Ga", "2i", 0.401, 0.8149, 0.2957], ["Al", "2i", 0.4206, 0.6808, 0.8207], ["O", "2i", 0.0618, 0.6551, 0.0613], ["O", "2i", 0.1294, 0.9929, 0.248], ["O", "2i", 0.2335, 0.3286, 0.3884], ["O", "2i", 0.2851, 0.6709, 0.6145], ["O", "2i", 0.3706, 0.998, 0.7633], ["O", "2i", 0.4497, 0.352, 0.9365]], "relaxed_in": "r²SCAN", "starting_structure": "an ordered model of a disordered alloy, made by putting other elements into a structure from the Materials Project or the Crystallography Open Database and relaxing it with the learned potential PET-OMat"}, "ground_state": {"method": "r²SCAN", "program": "dft", "energy_above_hull_meV_per_atom": 3, "magnetic_order": "none"}, "notes_on_the_results": {"notes": ["The cheapest pair is Al–Ga1 (3.01 Å), whose exchange takes 0.01 eV.", "The mean distance to the atoms that were nearest to each site goes from 1.93 to 1.99 Å with Ga on Al's site (6 O, which end at 1.92 to 2.09 Å) and from 2.00 to 1.93 Å with Al on Ga1's site (6 O).", "The crystal's gap in r²SCAN is 3.48 eV, and the swap leaves no level deep in it, and no free electrons or holes.", "A learned potential (PET-OMat) gave DFT its first guesses, and found no other low minimum by pushing the atoms around this pair, leaving aside any in which it goes back. Also relaxed: Al–Ga1 (2.99 Å), at the same energy; Al–Ga1 (3.05 Å), 0.02 eV higher; Al–Ga2 (3.29 Å), 0.11 eV higher; Al–Ga2 (3.41 Å), 0.11 eV higher; Al–Ga3 (3.31 Å), 0.12 eV higher; Al–Ga3 (3.29 Å), 0.12 eV higher; Al–Ga3 (3.39 Å), 0.13 eV higher; Al–Ga3 (3.23 Å), 0.13 eV higher."]}, "run_times": {"this_property": ["The learned potential PET-OMat, relaxations of a supercell with an antisite pair (100 atoms, 9 defect positions): 76 s on 16 vCPUs (AMD EPYC).", "r²SCAN relaxation in a fixed cell, 10 runs (100 atoms, 8 k-points, 4 steps): 34 to 44 s each on 16 vCPUs (AMD EPYC), summing to 6.5 min.", "r²SCAN single point, 28 runs: from 6 s (20 atoms, 90 k-points) to 76 s (100 atoms, 18 k-points) on 16 vCPUs (AMD EPYC), summing to 27 min.", "r²SCAN single point (20 atoms, 40 k-points): 14 s on 4 vCPUs (AMD EPYC).", "Together these used 9.2 vCPU-hours.", "Its runs, timed or not, include those on the perfect crystal."]}}